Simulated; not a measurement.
{"formula": "K4ThMo4O16", "space_group": "I4_1/a", "property": "surface energy and band edges", "of": {"face": "(1 0 0)", "termination": "O (out of MoO), with K at 0.70 Å, O at 1.35 Å, Mo (out of MoO) at 1.68 Å and 2 O at 1.94 Å beneath it as cut"}, "method": {"name": "r²SCAN on a slab, with HSE06 for the band edges that are marked so", "program": "dft", "known_error": "In our tests on ten faces, ionisation energies were on average 0.4 eV off in HSE06 and 0.8 in r²SCAN, and up to 1.1 and 1.7 too low (MgO), and seven faces' affinities 0.3 and 0.4 eV off on average, and up to 0.9 and 1.2; the surface energy is untested."}, "notes": ["The band edges are the crystal's own, and leave out the face's states in the gap.", "The cut isn't flat, but goes round some atoms.", "The cut breaks 15.8 K–O (2.66 to 3.24 Å) and 2.6 Th–O (2.46 Å) bonds per nm², for the two new faces together.", "The slab is bare and stoichiometric. A learned potential (PET-OMat) chose its cut and starting positions, from which r²SCAN relaxed it, with its middle held. A reconstruction may have been missed.", "The values leave out spin–orbit coupling.", "The remaining notes are on the crystal's structure and ground state.", "In a wide-gap oxide of Ti, V, Nb, Ta, Mo or W, the gap in r²SCAN is typically 0 to 15% below the measured edge of absorption, by our tests."], "caution": "Some of these results are doubtful; see the notes after them.", "values": {"surface_energy_J_per_m2": 0.37, "ionisation_energy_eV": 7.22, "electron_affinity_eV": 2.73, "ionisation_energy_hse06_eV": 8.0, "electron_affinity_hse06_eV": 2.45, "gap_at_face_eV": 4.31, "filled_surface_states_above_valence_top_eV": 0.18, "tensile_surface_stress_averaged_over_directions_N_per_m": 0.4, "outer_atoms_move_out_from_slab_middle_A": {"O": 0.09}}, "structure": {"origin_choice": 2, "cell": {"a": 11.659, "c": 13.061}, "sites": [["K", "16f", 0.097, 0.0121, 0.3563], ["Th", "4a", 0, 0.25, 0.125], ["Mo", "16f", 0.0904, 0.0712, 0.8846], ["O", "16f", 0.0344, 0.4033, 0.8161], ["O", "16f", 0.0705, 0.3572, 0.2682], ["O", "16f", 0.0899, 0.4275, 0.0632], ["O", "16f", 0.1588, 0.4565, 0.448]], "relaxed_in": "r²SCAN", "starting_structure": "a measured one from the Crystallography Open Database", "slab": {"atoms": 150, "thickness_A": 17.5, "surface_cell": {"a": 11.66, "b": 13.06, "gamma": 90.0}}}, "ground_state": {"method": "r²SCAN", "program": "dft", "energy_above_hull_meV_per_atom": 0, "magnetic_order": "none"}, "notes_on_the_results": {"notes": ["Relaxing moves O atoms by up to 1.4 Å, so the values are of a face that has rearranged, and may no longer end as it was cut."]}, "run_times": {"this_property": ["The learned potential PET-OMat, first guess at the structure, which DFT may not use (50 atoms): 10 s on 4 vCPUs (AMD EPYC).", "The learned potential PET-OMat, screening and relaxations of candidate slabs, 4 runs: from 3.5 min (at most 128 atoms, 1 face) to 24 min (at most 200 atoms, 10 faces) on 16 vCPUs (Intel Xeon), summing to 37 min.", "r²SCAN relaxation in a fixed cell, 6 runs (4 k-points, cell with vacuum): from 44 s (100 atoms, 8 steps) to 1.7 min (150 atoms, 7 steps) on 16 vCPUs (AMD EPYC), summing to 7.4 min.", "r²SCAN single point, 10 runs: from 14 s (50 atoms, 20 k-points) to 97 s (100 atoms, 4 k-points, cell with vacuum) on 16 vCPUs, summing to 8.0 min.", "r²SCAN single point, 2 runs (50 atoms): 51 s (16 k-points) and 63 s (12 k-points) on 4 vCPUs (Intel Xeon).", "r²SCAN single point with band energies, 3 runs (150 atoms, 4 k-points, cell with vacuum): from 2.5 min (bands at 12 k-points) to 2.5 min (bands at 14 k-points) on 16 vCPUs (AMD EPYC), summing to 7.4 min.", "r²SCAN single point with band energies (50 atoms, 2×2×2 k-mesh, bands at 1 k-point): 37 s on 4 vCPUs (Intel Xeon).", "HSE06 single point with band energies (50 atoms, 2×2×2 k-mesh, bands at 1 k-point): 25 s on 32 vCPUs (Intel Xeon).", "HSE06 single point, 3 runs (100 atoms, cell with vacuum): from 2.7 min (2 k-points) to 6.5 min (4 k-points) on 16 vCPUs, summing to 14 min.", "Together these used 20 vCPU-hours.", "These runs were for 3 cuts of its faces together."]}}